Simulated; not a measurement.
{"formula": "SrIn4Sn4", "space_group": "P4_2/nmc", "property": "relaxed structure and formation energy", "method": {"name": "r²SCAN", "program": "dft", "known_error": "On alloys and other crystals with few anions or none in our tests, it missed measured formation enthalpies by 0.05 eV per atom and volumes by 1.5% on average. Its competing phases and elements may have used any of our builds. Put on one zero, their energies agreed within 0.13 meV per atom in nine of ten, but about one magnetic run in fifty ended in another state."}, "notes": ["A learned potential took the relaxation's first steps, and DFT finished it. No distortion of lower symmetry was looked for, except any that an order of spins or orbitals brings, so the crystal may be unstable against one.", "The values with spin–orbit coupling rest on a further run, with no atom moved. All the others leave it out.", "The hull is built from a list of measured and predicted phases of these elements, in the same method. Most of those were relaxed by a learned potential and then loosely by DFT, which in a few left the potential's cell as it was.", "The states at the Fermi level are averaged over about 0.1 eV.", "The formation energy is relative to fcc Sr (ferromagnetic in r²SCAN, unlike the real metal; the moments lower that metal by about 8 meV per Sr atom), tetragonal In and grey Sn.", "Our list of phases has no other structure of this formula, so none was compared.", "r²SCAN puts grey tin, the reference for Sn, about 0.1 eV per atom too far below white tin, the metal (against the real difference in Mehl et al., arXiv:2010.07168). So a metal's formation energy can be about 0.1 eV too high for each Sn atom, as our fit to measured intermetallics also finds, with a wide scatter. That changes its energy above the hull only where elemental Sn is a competing phase."], "structure": {"origin_choice": 2, "cell": {"a": 6.772, "c": 11.666}, "sites": [["Sr", "2a", 0.75, 0.25, 0.75], ["In", "8g", 0.25, 0.0402, 0.6947], ["Sn", "8g", 0.25, 0.5222, 0.9624]], "relaxed_in": "r²SCAN", "before_relaxation": {"source": "a calculated one from the Alexandria database", "space_group": "P4_2/nmc", "origin_choice": 2, "cell": {"a": 6.79, "c": 11.706}, "sites": [["Sr", "2a", 0.75, 0.25, 0.75], ["In", "8g", 0.25, 0.0379, 0.6916], ["Sn", "8g", 0.25, 0.511, 0.9666]]}}, "values": {"formation_energy_eV_per_atom": -0.096, "energy_above_hull_meV_per_atom": 131, "cohesive_energy_eV_per_atom": 2.81, "band_gap_eV": 0.0, "states_at_fermi_level_per_eV_per_atom": 0.18, "unenhanced_sommerfeld_coefficient_mJ_per_K2_per_mol_of_atoms": 0.42, "density_g_per_cm3": 6.34, "volume_Å3_per_atom": 29.72, "magnetic_order": "none", "formation_energy_with_spin_orbit_eV_per_atom": -0.096, "band_gap_with_spin_orbit_eV": 0.0, "states_at_fermi_level_with_spin_orbit_per_eV_per_atom": 0.19, "dimensions_of_bonding": 3, "is_polar": false, "nearest_neighbours_Å": {"In–In": 2.84, "Sn–Sn": 3.09, "Sr–Sn": 3.69}, "neighbours": {"Sr": "4 Sn at 3.69 Å and 8 In at 3.73 Å", "In": "3 In (1 at 2.84 and 2 at 3.06 Å), 5 Sn (2 at 3.10, 1 at 3.15 and 2 at 3.57 Å) and 2 Sr at 3.73 Å", "Sn": "4 Sn (1 at 3.09, 2 at 3.51 and 1 at 3.69 Å), 5 In (2 at 3.10, 1 at 3.15 and 2 at 3.57 Å) and 1 Sr at 3.69 Å"}, "lowest_mixture_of_other_formulas": [{"formula": "SrIn4", "space_group": "I4/mmm", "share_of_atoms": 0.556, "formation_energy_eV_per_atom": -0.407, "structure_is_from": "the Materials Project"}, {"formula": "Sn", "share_of_atoms": 0.444}], "energy_above_that_mixture_meV_per_atom": 131}, "notes_on_the_results": {"notes": ["No moments survive from a start with parallel spins.", "Its electrons could fill whole bands, but these overlap the next by at least 0.98 eV."]}, "run_times": {"relaxation_and_ground_state": ["The learned potential PET-MAD, first guess at the structure, which DFT may not use (18 atoms): 9 s on 4 vCPUs (AMD EPYC).", "r²SCAN single point, 3 runs (18 atoms): from 8 s (16 k-points, spin-polarised) to 53 s (64 k-points, spin-polarised, light settings) on 4 vCPUs, summing to 90 s.", "r²SCAN single point (18 atoms, 192 k-points): 22 s on 16 vCPUs (Intel Xeon).", "r²SCAN relaxation (18 atoms, 72 k-points, 5 steps): 21 s on 16 vCPUs (Intel Xeon).", "r²SCAN single point with band energies (18 atoms, 96 k-points, bands at 63 k-points): 23 s on 16 vCPUs (AMD EPYC).", "r²SCAN single point with density of states (18 atoms, 75 k-points, 600-point k-mesh for the density of states): 37 s on 16 vCPUs (Intel Xeon).", "r²SCAN+SOC single point with density of states (18 atoms, 75 k-points, 600-point k-mesh for the density of states): 2.4 min on 16 vCPUs (Intel Xeon).", "Together these used 72 vCPU-minutes."]}}